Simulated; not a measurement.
{"formula": "BaCO3", "space_group": "P2_1/m", "property": "spontaneous polarisation and its reversal", "method": {"name": "the symmetry of the structure as r²SCAN relaxed it, within 0.03 Å", "program": "dft", "known_error": "A shallow polar well can be lost in this method, as that of SbSI, a real ferroelectric, was in our tests."}, "notes": ["The remaining notes are on the crystal's structure and ground state.", "The gap in r²SCAN is typically 20 to 30% too narrow, by our tests."], "structure": {"cell": {"a": 4.553, "b": 5.298, "c": 6.88, "beta": 109.04}, "sites": [["Ba", "2e", 0.1045, 0.25, 0.2705], ["C", "2e", 0.499, 0.25, 0.7425], ["O", "2e", 0.784, 0.25, 0.8627], ["O", "4f", 0.36, 0.0395, 0.6779]], "relaxed_in": "r²SCAN", "starting_structure": "a calculated one from the Materials Project"}, "values": {"spontaneous_polarisation_μC_per_cm2": 0}, "ground_state": {"method": "r²SCAN", "program": "dft", "energy_above_hull_meV_per_atom": 15, "magnetic_order": "none"}, "notes_on_the_results": {"notes": ["The polar starting structure relaxes into one that isn't polar, and so has nothing to reverse.", "The remaining notes are on the crystal's structure and ground state.", "The crystal's relaxation began in space group P2_1 with 10 atoms in the primitive cell, and ended within 0.03 Å of the higher symmetry of space group P2_1/m.", "The crystal lies 15 meV per atom above another structure of this formula, a measured one (COD 9013804) in space group Pnma."]}}